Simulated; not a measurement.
{"formula": "Hf2GaAl5", "space_group": "Pbam", "property": "Bader charges", "method": {"name": "r²SCAN, with Bader's analysis of the density", "program": "our DFT code", "known_error": "In our tests on over 100 crystals, our DFT code's and VASP's mean charges of an element differed by 0.01 e in the median, and by about 0.3 e at most, in perchlorates, where our DFT code's match a calculation with all the electrons."}, "notes": ["Sites are numbered by element in the order of the structure's list, and are given only where an element's atoms differ by 0.05 e or more.", "A Bader charge is not an oxidation state: in a salt it's usually smaller, and in an alloy it also counts how the atoms share the space.", "Our own script averages the atoms' charges, and gives any maximum of the density on a bond between two like atoms of a non-metal or metalloid to those atoms.", "Electrons between the atoms, as in an electride, count as an atom's unless the density has a maximum there.", "The values leave out spin–orbit coupling."], "values": {"mean_charges_e": {"Hf": 0.79, "Ga": -0.99, "Al": -0.12}, "charges_of_unlike_sites_e": {"Al1": -0.09, "Al2": -0.1, "Al3": -0.15}, "mean_basin_volumes_Å3": {"Hf": 16.6, "Ga": 19.8, "Al": 16.1}}, "structure": {"cell": {"a": 5.738, "b": 11.486, "c": 4.054}, "sites": [["Hf", "4g", 0.2466, 0.1239, 0], ["Ga", "2b", 0, 0, 0.5], ["Al", "2d", 0, 0.5, 0.5], ["Al", "4g", 0.2461, 0.3733, 0], ["Al", "4h", 0.0016, 0.7492, 0.5]], "relaxed_in": "r²SCAN", "starting_structure": "a calculated one from the Alexandria database"}, "ground_state": {"method": "r²SCAN", "program": "our DFT code", "energy_above_hull_meV_per_atom": 45, "magnetic_order": "none"}, "run_times": {"this_property": ["Our DFT code, r²SCAN single point with Bader charges (16 atoms, 324 k-points): 13 s on 16 vCPUs (AMD EPYC)."]}}